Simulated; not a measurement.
{"material": "amorphous Sn₅₅Ge₂₈Zn₁₇ oxide", "family": "amorphous oxide semiconductors", "design": {"base": "Sn", "second": "Zn", "second_percent": 17, "third": "Ge", "third_percent": 28, "fourth": null, "fourth_percent": 0}, "nominal_atomic_percent": {"Ge": 9.89, "O": 64.66, "Sn": 19.43, "Zn": 6.01}, "method": "The learned potential PET-MAD-S 1.6 cooled 6 melts of about 100 atoms (starting temperature 3200 to 3700 K) at 71 to 82 K/ps, with its pressure corrected to DFT's, to 45% of their starting temperature, and then to 300 K in a few ps. r²SCAN+rVV10 then relaxed each glass's atoms and volume at 0 K. Springs kept the hot anions from pairing. So fast a quench leaves more disorder than a real glass has, and the composition may really crystallise or unmix. VASP then calculated the cells in r²SCAN+rVV10 at one k-point, without spin. A cell counts as relaxed if no force is over 0.15 eV/Å. A learned potential proposes how the ions follow a strain or a field, and directions in which it slides are pinned. That can leave one cell's modulus a fifth too high. The moduli are Voigt's averages, an upper bound. Neighbours are counted within 1.32 times the cation's usual distance to its three nearest anions, and their means are over the cations. The mean bond length averages each kind of bond's median. The formation energy is from the elements' crystals and molecules, whose runs had their own cutoff and k-meshes, with no correction. The electrons' responses are plain r²SCAN's. ε∞ is from our DFT code, by perturbation theory on a 3×3×3 mesh, with the cells as VASP had relaxed them. The ions' part of κ is VASP's, with Born charges from a finite field at one k-point. The spectrum is VASP's, of independent electrons on a 3×3×3 mesh, with the empty bands raised by HSE06's shift. Tauc's line is fitted where α is 30,000 to 200,000 per cm, and no gap is given where it ends well below the cells' lowest transitions. The index is at 633 nm, from our DFT code's ε∞, with that spectrum's dispersion.", "check_against_measurements": {"summary": "Against measurements on dense films and bulk glasses of oxides and oxynitrides, this method's mean error, and its root-mean-square error in a change, were: density 1% low and 5% (45 cases); Young's modulus 18% low and 21% (29 cases); index 1% high and 3% (34 cases); dielectric constant κ 3% low and 37% (76 cases); Tauc gap 13% low and 23% (31 cases, and 1 with no value). Over amorphous materials of all sorts, they were 1% high and 2% for 50 bond lengths, and 1% high and 13% for 53 coordination numbers. No formation energy or thermal conductivity was compared. Those cases had ε∞ from VASP's finite field at one k-point, so the index and κ with our DFT code's ε∞ haven't been compared with measurements.", "properties": {"density": {"bar": "met", "least_change_taken_as_resolved": "12%"}, "Young's modulus": {"bar": "missed, with an error in a change of 21% (23% among films), against a bar of 11% and 64% for predicting no change", "least_change_taken_as_resolved": "26%"}, "refractive index": {"bar": "missed, with an error in a change of 4.1% among films, against a bar of 3.5% and 19% for predicting no change", "least_change_taken_as_resolved": "7%"}, "dielectric constant κ": {"bar": "missed, with an error in a change of 37% (45% among films), against a bar of 15% and 90% for predicting no change", "least_change_taken_as_resolved": "57%"}, "mean bond length": {"bar": "missed, with an error in a change of 2.7% among films, against a bar of 2% and 22% for predicting no change", "least_change_taken_as_resolved": "4%"}, "mean coordination number": {"bar": "missed, with an error in a change of 13% (15% among films), against a bar of 10% and 69% for predicting no change", "least_change_taken_as_resolved": "17%"}}}, "density_g_per_cm3": {"mean": 5.735, "standard_error": 0.084, "cells": 6}, "youngs_modulus_gpa": {"mean": 107.723, "standard_error": 4.233, "cells": 5}, "refractive_index": {"mean": 1.995, "standard_error": 0.02, "cells": 4}, "static_dielectric_constant": {"mean": 12.621, "standard_error": 0.538, "cells": 4}, "mean_coordination": {"mean": 5.268, "standard_error": 0.032, "cells": 6}, "mean_bond_length_angstrom": {"mean": 1.993, "standard_error": 0.001, "cells": 6}, "formation_energy_ev_per_atom": {"mean": -1.704, "standard_error": 0.006, "cells": 6}, "reuss_lower_bound_on_youngs_modulus_gpa": 101.882, "neighbours": {"Ge": {"O": {"number": 4.483, "median_distance_angstrom": 1.79}}, "O": {"Ge": {"number": 0.69, "median_distance_angstrom": 1.79}, "Sn": {"number": 1.769, "median_distance_angstrom": 2.067}, "Zn": {"number": 0.418, "median_distance_angstrom": 2.019}}, "Sn": {"O": {"number": 5.897, "median_distance_angstrom": 2.067}}, "Zn": {"O": {"number": 4.528, "median_distance_angstrom": 2.019}}}, "notes_on_the_results": {"remarks": ["Cell 1 gave no elastic constants. They came out unstable, which this method's noise can cause.", "HSE06's highest filled and lowest empty levels at Γ, which may be a defect's, lie 2.77, 2.48, 2.47, 2.82 eV apart in the cells. It puts the six levels on each side of the gap 1.19 eV further apart, on average, than r²SCAN does.", "No Tauc gap is given, since the fitted line ends below the cells' lowest transitions.", "The cells' own indices are 1.982, 2.035, 2.017, 1.945, and those cells' mean density is 5.668 g/cm³."]}, "run_times": ["r²SCAN response to a field in our DFT code, 4 runs (99 to 102 atoms): 29 to 37 s each on one H100."]}